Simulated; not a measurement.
{"formula": "C3H7CdCl2NO2", "space_group": "Pna2_1", "property": "spin–orbit splittings at the band edges", "method": {"name": "r²SCAN with spin–orbit coupling", "program": "dft", "known_error": "In our tests on 11 semiconductors with no atom heavier than tellurium, r²SCAN's split-off energies were typically 5% under the measured ones (in Carrier and Wei, arXiv:cond-mat/0403409), while its gaps are usually too narrow, and its spin splittings have had only one test against measurement (Sakano et al., arXiv:1205.3005)."}, "notes": ["The bands, and so the gap, were made self-consistent with spin–orbit coupling, with no atom moved.", "Coordinates of k are in the reciprocal axes of the conventional cell.", "The remaining notes are on the crystal's structure and ground state.", "The gap in r²SCAN+rVV10 is typically 20 to 30% too narrow, by our tests."], "structure": {"cell": {"a": 6.87, "b": 13.218, "c": 7.456}, "sites": [["N", "4a", 0.163, 0.0266, 0], ["H", "4a", 0.0398, 0.4025, 0.0733], ["H", "4a", 0.021, 0.0322, 0.9581], ["H", "4a", 0.0998, 0.3791, 0.8512], ["H", "4a", 0.1681, 0.0474, 0.1328], ["H", "4a", 0.2056, 0.9519, 0.9934], ["H", "4a", 0.231, 0.5667, 0.2488], ["H", "4a", 0.2415, 0.6674, 0.4042], ["Cd", "4a", 0.1759, 0.2257, 0.4244], ["C", "4a", 0.0103, 0.428, 0.9359], ["C", "4a", 0.0794, 0.5365, 0.9207], ["C", "4a", 0.2022, 0.5883, 0.3874], ["O", "4a", 0.0437, 0.3944, 0.4379], ["O", "4a", 0.2394, 0.0533, 0.3958], ["Cl", "4a", 0.0994, 0.8037, 0.6841], ["Cl", "4a", 0.0877, 0.8056, 0.166]], "relaxed_in": "r²SCAN+rVV10", "starting_structure": "a measured one from the Crystallography Open Database"}, "values": {"r²SCAN_gap_without_the_coupling_eV": 4.97, "r²SCAN_gap_with_the_coupling_eV": 4.97, "valence_top_at": "Γ", "conduction_bottom_at": "Γ", "valence_spin_splitting_meV": 1, "conduction_spin_splitting_meV": 0, "conduction_spin_splitting_coefficient_α_eV_Å": "under 0.05"}, "ground_state": {"method": "r²SCAN+rVV10", "program": "dft", "energy_above_hull_meV_per_atom": 87, "magnetic_order": "none"}, "notes_on_the_results": {"notes": ["Without the coupling, neither edge is a threefold level that lies clear of the other bands, so no split-off energy is given.", "Spins at the valence edge: the band's two branches lie within 1 meV of each other. At the zone-boundary point k = (0, 0.5, 0) the level is fourfold, or nearly, so no one linear coefficient describes it.", "Spins at the conduction edge: the band's two branches lie within 1 meV of each other. Near Γ they have no splitting that is linear in k, or one with a coefficient under 0.05 eV Å.", "The remaining notes are on the crystal's structure and ground state.", "Its volume ends 5% smaller and its cell's c ends 6% shorter than in the measured structure from which it began. The calculation leaves out thermal and zero-point expansion."]}, "run_times": {"this_property": ["r²SCAN single point, 2 runs (64 atoms): 13 s (18 k-points) and 28 s (72 k-points) on 16 vCPUs (AMD EPYC).", "r²SCAN single point with band energies, 2 runs (64 atoms, 18 k-points): 15 s (bands at 4 k-points) and 33 s (bands at 36 k-points) on 16 vCPUs (AMD EPYC).", "r²SCAN+SOC single point with band energies (64 atoms, 18 k-points, with a search for the band edges over many further k-points): 4.5 min on 16 vCPUs (AMD EPYC).", "Together these used 95 vCPU-minutes."]}}